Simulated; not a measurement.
{"series": "Wet etching of Si(OH)₂F–OSi(OH)₃, with 2 further water molecules", "what_changes": "the etchant", "about": "These values are gathered from the members' own records, and the series may have further members that aren't given here. A pair of members is compared in the methods that have both. The methods disagree on it if two put it in opposite orders, each by more than any stated margin, and it's otherwise too close to tell if one is within that margin. Signs are counted likewise. A percentage is null where the mean size is within the margin. Agreement between methods doesn't show that they're right.", "quantities": [{"quantity": "the free-energy barrier at 25 °C, in kJ/mol, as the largest rise from the separate reactants, their complex or an intermediate", "methods_and_checks": ["Each cluster is a free molecule, whose name gives the bond that breaks after a dash, or as atoms 1 and 2 of its SMILES, and one step's rate isn't a film's etch rate. The functionals' values are def2-TZVPD single points by PySCF 2.15.1, in SMD water unless another continuum is named, on B3LYP-D4's structures, which a learned potential proposed, and with B3LYP-D4's vibrations. Any CCSD(T) is Psi4 1.11's DLPNO, with MP2's correction to the basis limit and ωB97M-V's solvation. The separate reactants are the cluster alone, and the etchant with its waters, each at 1 mol/L but for water, which is pure. Every method's barrier is along the path whose top is the lowest found by ωB97M-V, though it may start from a minimum beside that path, and every method's highest free energy is on that same path, which needn't be the lowest by the other methods. These calculations missed their check against measurements. ωB97M-V's barriers are 13 kJ/mol (17%) off on average for molecules in water, and order 49 of 53 clearly different pairs rightly, but its differences are about as far off as the measured ones are large. Against films' etch rates it's 27 kJ/mol (30%) off for Si, Ge and their compounds, and 44 (54%) too low for metals' oxides. It orders only 24 of 35 clear pairs of films rightly, and wrongly makes nitride faster than silica in dilute HF, and Ge slower than Si in H₂O₂.", {"for": ["OH⁻", "H₃O⁺ (hydrolysis)"], "about": "Water's own path also runs in such a bath, so a barrier above water's doesn't mean that this etchant slows the step."}, {"for": ["H₃O⁺ (hydrolysis)"], "about": "H₃O⁺ has to stay beside the bond, and one of its own few waters attacks, so its barrier is probably higher than in a bath. "}], "members": [{"member": "water", "note": "Associative.", "ωB97M-V": 59.0, "PBE0-D3(BJ)": 58.8, "r²SCAN-D4": 51.9, "LC-ωPBE-D3(BJ)": 58.7, "CCSD(T)": 70.8, "ωB97M-V in C-PCM": 61.6}, {"member": "OH⁻", "note": "Associative.", "ωB97M-V": 42.1, "PBE0-D3(BJ)": 40.9, "r²SCAN-D4": 37.8, "LC-ωPBE-D3(BJ)": 44.1, "CCSD(T)": 42.7, "ωB97M-V in C-PCM": 44.9}, {"member": "H₃O⁺ (hydrolysis)", "note": "Associative.", "PBE0-D3(BJ)": 83.8, "r²SCAN-D4": 77.5, "LC-ωPBE-D3(BJ)": 83.1, "ωB97M-V in C-PCM": 88.2}, {"member": "HF", "note": "Associative.", "ωB97M-V": 42.1, "PBE0-D3(BJ)": 42.0, "r²SCAN-D4": 32.9, "LC-ωPBE-D3(BJ)": 46.3, "CCSD(T)": 53.3, "ωB97M-V in C-PCM": 49.5}, {"member": "F⁻", "note": "Associative.", "ωB97M-V": 63.0, "PBE0-D3(BJ)": 64.6, "r²SCAN-D4": 60.1, "LC-ωPBE-D3(BJ)": 65.2, "CCSD(T)": 61.6, "ωB97M-V in C-PCM": 61.4}, {"member": "HF₂⁻", "note": "Associative.", "ωB97M-V": 38.4, "PBE0-D3(BJ)": 48.1, "r²SCAN-D4": 41.7, "LC-ωPBE-D3(BJ)": 44.3, "ωB97M-V in C-PCM": 40.5}, {"member": "H₃PO₄", "note": "Associative.", "ωB97M-V": 53.2, "PBE0-D3(BJ)": 56.3, "r²SCAN-D4": 50.3, "LC-ωPBE-D3(BJ)": 50.3, "ωB97M-V in C-PCM": 56.1}]}, {"quantity": "the path's highest free energy above the separate reactants at 25 °C, in kJ/mol", "methods_and_checks": ["Each cluster is a free molecule, whose name gives the bond that breaks after a dash, or as atoms 1 and 2 of its SMILES, and one step's rate isn't a film's etch rate. The functionals' values are def2-TZVPD single points by PySCF 2.15.1, in SMD water unless another continuum is named, on B3LYP-D4's structures, which a learned potential proposed, and with B3LYP-D4's vibrations. Any CCSD(T) is Psi4 1.11's DLPNO, with MP2's correction to the basis limit and ωB97M-V's solvation. The separate reactants are the cluster alone, and the etchant with its waters, each at 1 mol/L but for water, which is pure. Every method's barrier is along the path whose top is the lowest found by ωB97M-V, though it may start from a minimum beside that path, and every method's highest free energy is on that same path, which needn't be the lowest by the other methods. These calculations missed their check against measurements. ωB97M-V's barriers are 13 kJ/mol (17%) off on average for molecules in water, and order 49 of 53 clearly different pairs rightly, but its differences are about as far off as the measured ones are large. Against films' etch rates it's 27 kJ/mol (30%) off for Si, Ge and their compounds, and 44 (54%) too low for metals' oxides. It orders only 24 of 35 clear pairs of films rightly, and wrongly makes nitride faster than silica in dilute HF, and Ge slower than Si in H₂O₂.", {"for": ["OH⁻", "H₃O⁺ (hydrolysis)"], "about": "Water's own path also runs in such a bath, so a barrier above water's doesn't mean that this etchant slows the step."}, {"for": ["H₃O⁺ (hydrolysis)"], "about": "H₃O⁺ has to stay beside the bond, and one of its own few waters attacks, so its barrier is probably higher than in a bath. "}], "members": [{"member": "water", "ωB97M-V": 59.0, "PBE0-D3(BJ)": 54.5, "r²SCAN-D4": 46.2, "LC-ωPBE-D3(BJ)": 58.7, "CCSD(T)": 70.8, "ωB97M-V in C-PCM": 61.6}, {"member": "OH⁻", "ωB97M-V": -10.6, "PBE0-D3(BJ)": -9.1, "r²SCAN-D4": -15.0, "LC-ωPBE-D3(BJ)": -3.9, "CCSD(T)": -5.1, "ωB97M-V in C-PCM": -18.0}, {"member": "H₃O⁺ (hydrolysis)", "PBE0-D3(BJ)": 83.8, "r²SCAN-D4": 77.5, "LC-ωPBE-D3(BJ)": 83.1, "ωB97M-V in C-PCM": 88.2}, {"member": "HF", "ωB97M-V": 42.1, "PBE0-D3(BJ)": 42.0, "r²SCAN-D4": 32.9, "LC-ωPBE-D3(BJ)": 46.3, "CCSD(T)": 53.3, "ωB97M-V in C-PCM": 49.5}, {"member": "F⁻", "ωB97M-V": 36.0, "PBE0-D3(BJ)": 36.1, "r²SCAN-D4": 27.0, "LC-ωPBE-D3(BJ)": 47.9, "CCSD(T)": 36.4, "ωB97M-V in C-PCM": 29.6}, {"member": "HF₂⁻", "ωB97M-V": 34.9, "PBE0-D3(BJ)": 38.3, "r²SCAN-D4": 24.9, "LC-ωPBE-D3(BJ)": 44.3, "ωB97M-V in C-PCM": 34.6}, {"member": "H₃PO₄", "ωB97M-V": 53.2, "PBE0-D3(BJ)": 48.4, "r²SCAN-D4": 41.9, "LC-ωPBE-D3(BJ)": 50.3, "ωB97M-V in C-PCM": 52.4}]}, {"quantity": "the free energy of the whole reaction with the neutral reagent, between separate molecules with no explicit water at 25 °C, in kJ/mol", "methods_and_checks": ["Each cluster is a free molecule, whose name gives the bond that breaks after a dash, or as atoms 1 and 2 of its SMILES, and one step's rate isn't a film's etch rate. The functionals' values are def2-TZVPD single points by PySCF 2.15.1, in SMD water unless another continuum is named, on B3LYP-D4's structures, which a learned potential proposed, and with B3LYP-D4's vibrations. Any CCSD(T) is Psi4 1.11's DLPNO, with MP2's correction to the basis limit and ωB97M-V's solvation. The separate reactants are the cluster alone, and the etchant with its waters, each at 1 mol/L but for water, which is pure.", "Against eight measured equilibria, ωB97M-V's net reactions are 28 kJ/mol (109%) too favourable for the four in which HF replaces a borate's OH, and 6 (47%) off on average for the rest.", {"for": ["HF"], "about": "Against the NBS tables (Wagman et al., J. Phys. Chem. Ref. Data 11, Suppl. 2, 1982), ωB97M-V in SMD hydrates a lone HF 14 kJ/mol (43%) too weakly, and a water 4 kJ/mol (16%) too strongly, which by itself makes the side with HF too high."}], "members": [{"member": "water", "ωB97M-V": 1.9, "PBE0-D3(BJ)": 2.2, "r²SCAN-D4": 1.5, "LC-ωPBE-D3(BJ)": 3.6, "CCSD(T)": 3.9, "ωB97M-V in C-PCM": 2.9}, {"member": "HF", "ωB97M-V": -26.9, "PBE0-D3(BJ)": -25.4, "r²SCAN-D4": -29.9, "LC-ωPBE-D3(BJ)": -23.7, "CCSD(T)": -26.3, "ωB97M-V in C-PCM": -23.3}, {"member": "H₃PO₄", "ωB97M-V": 15.3, "PBE0-D3(BJ)": 15.3, "r²SCAN-D4": 15.9, "LC-ωPBE-D3(BJ)": 15.0, "CCSD(T)": 15.6, "ωB97M-V in C-PCM": 17.3}], "agreement": {"margin": 4.0, "all methods": {"on_each_member's_sign": {"agree": 2, "disagree": 0, "too_close_to_tell": 1}, "on_each_pair's_order": {"agree": 3, "disagree": 0}}, "PBE0-D3(BJ) against ωB97M-V": {"on_each_member's_sign": {"agree": 2, "disagree": 0, "too_close_to_tell": 1}, "on_each_pair's_order": {"agree": 3, "disagree": 0}, "mean_difference": 0.6, "mean_absolute_difference_as_percent_of_the_mean_size": 4.1, "mean_absolute_difference_in_changes_between_members_as_percent_of_their_mean_size": 3.6}, "r²SCAN-D4 against ωB97M-V": {"on_each_member's_sign": {"agree": 2, "disagree": 0, "too_close_to_tell": 1}, "on_each_pair's_order": {"agree": 3, "disagree": 0}, "mean_difference": -0.933, "mean_absolute_difference_as_percent_of_the_mean_size": 9.1, "mean_absolute_difference_in_changes_between_members_as_percent_of_their_mean_size": 8.5}, "LC-ωPBE-D3(BJ) against ωB97M-V": {"on_each_member's_sign": {"agree": 2, "disagree": 0, "too_close_to_tell": 1}, "on_each_pair's_order": {"agree": 3, "disagree": 0}, "mean_difference": 1.53, "mean_absolute_difference_as_percent_of_the_mean_size": 11.8, "mean_absolute_difference_in_changes_between_members_as_percent_of_their_mean_size": 8.3}, "CCSD(T) against ωB97M-V": {"on_each_member's_sign": {"agree": 2, "disagree": 0, "too_close_to_tell": 1}, "on_each_pair's_order": {"agree": 3, "disagree": 0}, "mean_difference": 0.967, "mean_absolute_difference_as_percent_of_the_mean_size": 6.6, "mean_absolute_difference_in_changes_between_members_as_percent_of_their_mean_size": 4.0}, "ωB97M-V in C-PCM against ωB97M-V": {"on_each_member's_sign": {"agree": 2, "disagree": 0, "too_close_to_tell": 1}, "on_each_pair's_order": {"agree": 3, "disagree": 0}, "mean_difference": 2.2, "mean_absolute_difference_as_percent_of_the_mean_size": 15.0, "mean_absolute_difference_in_changes_between_members_as_percent_of_their_mean_size": 6.2}}}]}